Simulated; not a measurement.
{"formula": "CuZr2Te4", "space_group": "Fd-3m", "property": "relaxed structure and formation energy", "method": {"name": "r²SCAN+rVV10", "program": "dft", "known_error": "On compounds with a large volume per atom in our tests, it missed measured formation enthalpies by 0.06 eV per atom and volumes by 1.7% on average. Its competing phases and elements may have used any of our builds. Put on one zero, their energies agreed within 0.13 meV per atom in nine of ten, but about one magnetic run in fifty ended in another state."}, "notes": ["A learned potential took the relaxation's first steps, and DFT finished it. No distortion of lower symmetry was looked for, except any that an order of spins or orbitals brings, so the crystal may be unstable against one.", "The values with spin–orbit coupling rest on a further run, with no atom moved. All the others leave it out.", "The hull is built from a list of measured and predicted phases of these elements, in the same method. Most of those were relaxed by a learned potential and then loosely by DFT, which in a few left the potential's cell as it was.", "In our tests the cohesive energies of 22 transition metals missed by 0.4 eV per atom on average, and a compound carries its elements' errors in proportion.", "The states at the Fermi level are averaged over about 0.1 eV.", "The formation energy is relative to fcc Cu, ω-Zr (lower in r²SCAN+rVV10 than its usual form) and trigonal Te.", "Our list of phases has no other structure of this formula, so none was compared.", "This is the lowest state found from six collinear starts."], "values": {"formation_energy_eV_per_atom": -0.835, "energy_above_hull_meV_per_atom": 71, "cohesive_energy_eV_per_atom": 4.57, "band_gap_eV": 0.0, "states_at_fermi_level_per_eV_per_atom": 0.54, "unenhanced_sommerfeld_coefficient_mJ_per_K2_per_mol_of_atoms": 1.28, "density_g_per_cm3": 6.35, "volume_Å3_per_atom": 28.26, "magnetic_order": "none", "formation_energy_with_spin_orbit_eV_per_atom": -0.827, "band_gap_with_spin_orbit_eV": 0.0, "states_at_fermi_level_with_spin_orbit_per_eV_per_atom": 0.56, "dimensions_of_bonding": 3, "is_polar": false, "nearest_neighbours_Å": {"Cu–Te": 2.52, "Zr–Te": 2.91}, "neighbours": {"Cu": "4 Te at 2.52 Å [CuTe₄ tetrahedron]", "Zr": "6 Te at 2.91 Å [ZrTe₆ octahedron]", "Te": "1 Cu at 2.52 Å and 3 Zr at 2.91 Å"}, "lowest_mixture_of_other_formulas": [{"formula": "ZrTe2", "space_group": "P-3m1", "share_of_atoms": 0.857, "formation_energy_eV_per_atom": -1.057, "structure_is_from": "the Materials Project"}, {"formula": "Cu", "share_of_atoms": 0.143}], "energy_above_that_mixture_meV_per_atom": 71}, "structure": {"origin_choice": 2, "cell": {"a": 11.653}, "sites": [["Cu", "8a", 0.125, 0.125, 0.125], ["Zr", "16d", 0.5, 0.5, 0.5], ["Te", "32e", 0.25, 0.25, 0.25]], "relaxed_in": "r²SCAN+rVV10", "before_relaxation": {"source": "a calculated one from the Open Quantum Materials Database", "space_group": "Fd-3m", "origin_choice": 2, "cell": {"a": 11.734}, "sites": [["Cu", "8a", 0.125, 0.125, 0.125], ["Zr", "16d", 0.5, 0.5, 0.5], ["Te", "32e", 0.2502, 0.2502, 0.2502]]}}, "notes_on_the_results": {"notes": ["Through its 4 Te, Cu shares corners with 12 Zr. Through its 6 Te, Zr shares edges with 6 Zr, and corners with 6 Cu.", "The relaxed crystal is itself among the listed phases, one built by analogy with a form of CuZr₂S₄."]}, "run_times": {"relaxation_and_ground_state": ["The learned potential PET-MAD, first guess at the structure, which DFT may not use (14 atoms): 14 s on 4 vCPUs (Intel Xeon).", "r²SCAN+rVV10 single point, 7 runs (14 atoms): from 6 s (5×5×5 k-mesh, light settings) to 18 s (5×5×5 k-mesh, spin-polarised, light settings) on 4 vCPUs, summing to 84 s.", "r²SCAN+rVV10 single point, 3 runs (spin-polarised, light settings): from 15 s (14 atoms, 5×5×5 k-mesh) to 2.0 min (28 atoms, 54 k-points) on 16 vCPUs, summing to 3.3 min.", "r²SCAN+rVV10 relaxation, 2 runs (14 atoms, 5×5×5 k-mesh, spin-polarised, 5 steps): 14 to 15 s each on 16 vCPUs.", "r²SCAN+rVV10 single point with band energies (14 atoms, 5×5×5 k-mesh, bands at 29 k-points): 7 s on 16 vCPUs (Intel Xeon).", "r²SCAN+rVV10 single point with density of states (14 atoms, 4×4×4 k-mesh, 8×8×8 k-mesh for the density of states): 6 s on 16 vCPUs (Intel Xeon).", "r²SCAN+rVV10+SOC single point with density of states (14 atoms, 4×4×4 k-mesh, 8×8×8 k-mesh for the density of states): 19 s on 16 vCPUs (Intel Xeon).", "Together these used 76 vCPU-minutes."]}}